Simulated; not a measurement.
{"series": "Ions by the loss of NH2 from TaClₙ(NH2), in the gas", "what_changes": "the number of Cl ligands, n", "about": "These values are gathered from the members' own records, and the series may have further members that aren't given here. A pair of members is compared in the methods that have both. The methods disagree on it if two put it in opposite orders, each by more than any stated margin, and it's otherwise too close to tell if one is within that margin. Signs are counted likewise. A percentage is null where the mean size is within the margin. Agreement between methods doesn't show that they're right.", "quantities": [{"quantity": "the threshold at 0 K of dissociative attachment, with the electron on what is lost, in eV", "methods_and_checks": ["A threshold is the least energy that an electron has to bring for the parts at rest, with no barrier or resonance calculated, and a negative one means that the step gives out energy. Single points in PySCF, in a triple-zeta basis with diffuse functions (quadruple zeta for CCSD(T)), on ωB97X-D3(BJ) structures, with a shared spin–orbit shift and, unless the value is vertical, zero-point energy. A member may never have been made. Each ion has the lowest form that any start reached. Other isomers weren't searched for, and may lie lower. Thresholds of attachment aren't checked against measurements."], "members": [{"member": "e⁻ + Ta(NH2) → Ta + NH2⁻", "note": "In the reference determinant of B2GP-PLYP-D3(BJ), Ta(NH2) is a mixture of spins (⟨S²⟩ is 2.20, against 2.00 for a pure triplet), which makes B2GP-PLYP-D3(BJ) less sure. One determinant may give only part of the spin–orbit lowering of the free Ta, so thresholds that produce it may be too high.", "ωB97M-V": 3.18, "PBE0-D3(BJ)": 3.44, "r²SCAN-D4": 3.59, "B2GP-PLYP-D3(BJ)": 3.26, "CCSD(T)": 3.17}, {"member": "e⁻ + TaCl(NH2) → TaCl + NH2⁻", "note": "The methods disagree on the spin of TaCl(NH2): the quartet is lower in PBE0-D3(BJ) and r²SCAN-D4, by up to 0.13 eV. The relaxed TaCl(NH2) is taken as the doublet in every method. The methods disagree on the spin of TaCl: the quintet is lower in PBE0-D3(BJ) and r²SCAN-D4, by up to 0.22 eV. The relaxed TaCl is taken as the triplet in every method. Its own record has more doubts.", "ωB97M-V": 3.92, "PBE0-D3(BJ)": 4.11, "r²SCAN-D4": 4.26, "B2GP-PLYP-D3(BJ)": 4.03, "CCSD(T)": 3.84}, {"member": "e⁻ + TaCl2(NH2) → TaCl2 + NH2⁻", "note": "The methods disagree on the spin of TaCl2(NH2): the triplet is lower in PBE0-D3(BJ), by up to 0.06 eV. The relaxed TaCl2(NH2) is taken as the singlet in every method. The methods disagree on the spin of TaCl2: the doublet is lower in ωB97M-V, by up to 0.03 eV. The relaxed TaCl2 is taken as the quartet in every method. Its own record has more doubts.", "ωB97M-V": 3.9, "PBE0-D3(BJ)": 3.79, "r²SCAN-D4": 3.85, "B2GP-PLYP-D3(BJ)": 3.84, "CCSD(T)": 3.67}, {"member": "e⁻ + TaCl3(NH2) → TaCl3 + NH2⁻", "note": "The methods disagree on the spin of TaCl3: the triplet is lower in PBE0-D3(BJ), by up to 0.03 eV. The relaxed TaCl3 is taken as the singlet in every method. In ωB97M-V, TaCl3 is a mixture of spins (⟨S²⟩ is 0.43, against 0.00 for a pure singlet), and no energy is corrected for that.", "ωB97M-V": 3.34, "PBE0-D3(BJ)": 3.54, "r²SCAN-D4": 3.45, "B2GP-PLYP-D3(BJ)": 3.46, "CCSD(T)": 3.28}, {"member": "e⁻ + TaCl4(NH2) → TaCl4 + NH2⁻", "ωB97M-V": 2.91, "PBE0-D3(BJ)": 3.04, "r²SCAN-D4": 3.07, "B2GP-PLYP-D3(BJ)": 3.09, "CCSD(T)": 2.95}], "agreement": {"margin": 0.05, "all methods": {"on_each_member's_sign": {"agree": 5, "disagree": 0}, "on_each_pair's_order": {"agree": 8, "disagree": 1, "too_close_to_tell": 1}}, "PBE0-D3(BJ) against ωB97M-V": {"on_each_member's_sign": {"agree": 5, "disagree": 0}, "on_each_pair's_order": {"agree": 9, "disagree": 0, "too_close_to_tell": 1}, "mean_difference": 0.134, "mean_absolute_difference_as_percent_of_the_mean_size": 5.2, "mean_absolute_difference_in_changes_between_members_as_percent_of_their_mean_size": 29.6}, "r²SCAN-D4 against ωB97M-V": {"on_each_member's_sign": {"agree": 5, "disagree": 0}, "on_each_pair's_order": {"agree": 8, "disagree": 1, "too_close_to_tell": 1}, "mean_difference": 0.194, "mean_absolute_difference_as_percent_of_the_mean_size": 6.2, "mean_absolute_difference_in_changes_between_members_as_percent_of_their_mean_size": 42.0}, "B2GP-PLYP-D3(BJ) against ωB97M-V": {"on_each_member's_sign": {"agree": 5, "disagree": 0}, "on_each_pair's_order": {"agree": 9, "disagree": 0, "too_close_to_tell": 1}, "mean_difference": 0.086, "mean_absolute_difference_as_percent_of_the_mean_size": 3.2, "mean_absolute_difference_in_changes_between_members_as_percent_of_their_mean_size": 19.0}, "CCSD(T) against ωB97M-V": {"on_each_member's_sign": {"agree": 5, "disagree": 0}, "on_each_pair's_order": {"agree": 9, "disagree": 0, "too_close_to_tell": 1}, "mean_difference": -0.068, "mean_absolute_difference_as_percent_of_the_mean_size": 2.4, "mean_absolute_difference_in_changes_between_members_as_percent_of_their_mean_size": 22.3}}}, {"quantity": "the threshold at 0 K of dissociative ionisation, in eV", "methods_and_checks": ["A threshold is the least energy that an electron has to bring for the parts at rest, with no barrier or resonance calculated, and a negative one means that the step gives out energy. Single points in PySCF, in a triple-zeta basis with diffuse functions (quadruple zeta for CCSD(T)), on ωB97X-D3(BJ) structures, with a shared spin–orbit shift and, unless the value is vertical, zero-point energy. A member may never have been made. Each ion has the lowest form that any start reached. Other isomers weren't searched for, and may lie lower. The check that follows covers only the members that are marked as within it. On 16 measured thresholds of dissociative ionisation (of halomethanes, three hydrides and three carbonyls), ωB97M-V is off by a mean of 0.25 eV (2.1%), which passes the limit of 3% that was set beforehand, as do its trends."], "members": [{"member": "e⁻ + Ta(NH2) → Ta⁺ + NH2 + 2 e⁻", "note": "In the reference determinant of B2GP-PLYP-D3(BJ), Ta(NH2) is a mixture of spins (⟨S²⟩ is 2.20, against 2.00 for a pure triplet), which makes B2GP-PLYP-D3(BJ) less sure. One determinant may give only part of the spin–orbit lowering of the free Ta⁺, so thresholds that produce it may be too high.", "ωB97M-V": 11.57, "PBE0-D3(BJ)": 11.38, "r²SCAN-D4": 11.37, "B2GP-PLYP-D3(BJ)": 11.52, "CCSD(T)": 11.53}, {"member": "e⁻ + TaCl(NH2) → TaCl⁺ + NH2 + 2 e⁻", "note": "The methods disagree on the spin of TaCl(NH2): the quartet is lower in PBE0-D3(BJ) and r²SCAN-D4, by up to 0.13 eV. The relaxed TaCl(NH2) is taken as the doublet in every method. In ωB97M-V, TaCl(NH2) is a mixture of spins (⟨S²⟩ is 0.95, against 0.75 for a pure doublet), and no energy is corrected for that.", "ωB97M-V": 12.2, "PBE0-D3(BJ)": 11.92, "r²SCAN-D4": 11.96, "B2GP-PLYP-D3(BJ)": 12.09, "CCSD(T)": 12.11}, {"member": "e⁻ + TaCl2(NH2) → TaCl2⁺ + NH2 + 2 e⁻", "note": "The methods disagree on the spin of TaCl2(NH2): the triplet is lower in PBE0-D3(BJ), by up to 0.06 eV. The relaxed TaCl2(NH2) is taken as the singlet in every method. In ωB97M-V, TaCl2(NH2) is a mixture of spins (⟨S²⟩ is 0.53, against 0.00 for a pure singlet), and no energy is corrected for that.", "ωB97M-V": 12.28, "PBE0-D3(BJ)": 12.09, "r²SCAN-D4": 12.08, "B2GP-PLYP-D3(BJ)": 12.19, "CCSD(T)": 12.21}, {"member": "e⁻ + TaCl3(NH2) → TaCl3⁺ + NH2 + 2 e⁻", "ωB97M-V": 11.7, "PBE0-D3(BJ)": 11.6, "r²SCAN-D4": 11.46, "B2GP-PLYP-D3(BJ)": 11.61, "CCSD(T)": 11.6}, {"member": "e⁻ + TaCl4(NH2) → TaCl4⁺ + NH2 + 2 e⁻", "ωB97M-V": 10.83, "PBE0-D3(BJ)": 10.71, "r²SCAN-D4": 10.63, "B2GP-PLYP-D3(BJ)": 10.76, "CCSD(T)": 10.81}], "agreement": {"margin": 0.05, "all methods": {"on_each_member's_sign": {"agree": 5, "disagree": 0}, "on_each_pair's_order": {"agree": 10, "disagree": 0}}, "PBE0-D3(BJ) against ωB97M-V": {"on_each_member's_sign": {"agree": 5, "disagree": 0}, "on_each_pair's_order": {"agree": 10, "disagree": 0}, "mean_difference": -0.176, "mean_absolute_difference_as_percent_of_the_mean_size": 1.5, "mean_absolute_difference_in_changes_between_members_as_percent_of_their_mean_size": 12.2}, "r²SCAN-D4 against ωB97M-V": {"on_each_member's_sign": {"agree": 5, "disagree": 0}, "on_each_pair's_order": {"agree": 10, "disagree": 0}, "mean_difference": -0.216, "mean_absolute_difference_as_percent_of_the_mean_size": 1.8, "mean_absolute_difference_in_changes_between_members_as_percent_of_their_mean_size": 3.4}, "B2GP-PLYP-D3(BJ) against ωB97M-V": {"on_each_member's_sign": {"agree": 5, "disagree": 0}, "on_each_pair's_order": {"agree": 10, "disagree": 0}, "mean_difference": -0.082, "mean_absolute_difference_as_percent_of_the_mean_size": 0.7, "mean_absolute_difference_in_changes_between_members_as_percent_of_their_mean_size": 4.0}, "CCSD(T) against ωB97M-V": {"on_each_member's_sign": {"agree": 5, "disagree": 0}, "on_each_pair's_order": {"agree": 10, "disagree": 0}, "mean_difference": -0.064, "mean_absolute_difference_as_percent_of_the_mean_size": 0.5, "mean_absolute_difference_in_changes_between_members_as_percent_of_their_mean_size": 5.9}}}, {"quantity": "the threshold at 0 K of dissociative attachment, with the electron on what remains, in eV", "methods_and_checks": ["A threshold is the least energy that an electron has to bring for the parts at rest, with no barrier or resonance calculated, and a negative one means that the step gives out energy. Single points in PySCF, in a triple-zeta basis with diffuse functions (quadruple zeta for CCSD(T)), on ωB97X-D3(BJ) structures, with a shared spin–orbit shift and, unless the value is vertical, zero-point energy. A member may never have been made. Each ion has the lowest form that any start reached. Other isomers weren't searched for, and may lie lower. Thresholds of attachment aren't checked against measurements."], "members": [{"member": "e⁻ + Ta(NH2) → Ta⁻ + NH2", "note": "In the reference determinant of B2GP-PLYP-D3(BJ), Ta(NH2) is a mixture of spins (⟨S²⟩ is 2.20, against 2.00 for a pure triplet), which makes B2GP-PLYP-D3(BJ) less sure. One determinant may give only part of the spin–orbit lowering of the free Ta⁻, so thresholds that produce it may be too high.", "ωB97M-V": 4.08, "PBE0-D3(BJ)": 3.84, "r²SCAN-D4": 3.9, "B2GP-PLYP-D3(BJ)": 4.11, "CCSD(T)": 3.92}, {"member": "e⁻ + TaCl(NH2) → TaCl⁻ + NH2", "note": "The methods disagree on the spin of TaCl(NH2): the quartet is lower in PBE0-D3(BJ) and r²SCAN-D4, by up to 0.13 eV. The relaxed TaCl(NH2) is taken as the doublet in every method. In ωB97M-V, TaCl(NH2) is a mixture of spins (⟨S²⟩ is 0.95, against 0.75 for a pure doublet), and no energy is corrected for that.", "ωB97M-V": 3.47, "PBE0-D3(BJ)": 3.43, "r²SCAN-D4": 3.53, "B2GP-PLYP-D3(BJ)": 3.51, "CCSD(T)": 3.41}, {"member": "e⁻ + TaCl2(NH2) → TaCl2⁻ + NH2", "note": "The methods disagree on the spin of TaCl2(NH2): the triplet is lower in PBE0-D3(BJ), by up to 0.06 eV. The relaxed TaCl2(NH2) is taken as the singlet in every method. The methods disagree on the spin of TaCl2⁻: the singlet is lower in r²SCAN-D4, by up to 0.10 eV. The relaxed TaCl2⁻ is taken as the triplet in every method. Its own record has more doubts.", "ωB97M-V": 2.87, "PBE0-D3(BJ)": 2.98, "r²SCAN-D4": 3.19, "B2GP-PLYP-D3(BJ)": 2.92, "CCSD(T)": 2.77}, {"member": "e⁻ + TaCl3(NH2) → TaCl3⁻ + NH2", "note": "The doublet of TaCl3⁻ lies too close to its quartet to be sure of its spin.", "ωB97M-V": 2.74, "PBE0-D3(BJ)": 2.67, "r²SCAN-D4": 2.7, "B2GP-PLYP-D3(BJ)": 2.87, "CCSD(T)": 2.7}, {"member": "e⁻ + TaCl4(NH2) → TaCl4⁻ + NH2", "note": "The singlet of TaCl4⁻ lies too close to its triplet to be sure of its spin.", "ωB97M-V": 1.65, "PBE0-D3(BJ)": 1.79, "r²SCAN-D4": 1.91, "B2GP-PLYP-D3(BJ)": 1.99, "CCSD(T)": 1.85}], "agreement": {"margin": 0.05, "all methods": {"on_each_member's_sign": {"agree": 5, "disagree": 0}, "on_each_pair's_order": {"agree": 9, "disagree": 0, "too_close_to_tell": 1}}, "PBE0-D3(BJ) against ωB97M-V": {"on_each_member's_sign": {"agree": 5, "disagree": 0}, "on_each_pair's_order": {"agree": 10, "disagree": 0}, "mean_difference": -0.02, "mean_absolute_difference_as_percent_of_the_mean_size": 4.1, "mean_absolute_difference_in_changes_between_members_as_percent_of_their_mean_size": 16.8}, "r²SCAN-D4 against ωB97M-V": {"on_each_member's_sign": {"agree": 5, "disagree": 0}, "on_each_pair's_order": {"agree": 10, "disagree": 0}, "mean_difference": 0.084, "mean_absolute_difference_as_percent_of_the_mean_size": 5.8, "mean_absolute_difference_in_changes_between_members_as_percent_of_their_mean_size": 23.3}, "B2GP-PLYP-D3(BJ) against ωB97M-V": {"on_each_member's_sign": {"agree": 5, "disagree": 0}, "on_each_pair's_order": {"agree": 9, "disagree": 0, "too_close_to_tell": 1}, "mean_difference": 0.118, "mean_absolute_difference_as_percent_of_the_mean_size": 4.0, "mean_absolute_difference_in_changes_between_members_as_percent_of_their_mean_size": 12.7}, "CCSD(T) against ωB97M-V": {"on_each_member's_sign": {"agree": 5, "disagree": 0}, "on_each_pair's_order": {"agree": 10, "disagree": 0}, "mean_difference": -0.032, "mean_absolute_difference_as_percent_of_the_mean_size": 3.8, "mean_absolute_difference_in_changes_between_members_as_percent_of_their_mean_size": 14.0}}}]}